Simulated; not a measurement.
{"formula": "AlP", "crystal": "AlP", "space_group": "F-43m", "property": "how much a point defect lowers the lattice thermal conductivity", "of": {"defect": "Co on Al's site", "site": "4a (0, 0, 0)", "charge": -1, "unpaired_electrons": 3, "guest's_distance_from_that_site_in_r²SCAN_Å": 0.0, "masses_amu": {"Co": 58.9, "Al": 27.0}, "1e20_per_cm3_as_percent_of_the_atoms": 0.2}, "series": ["Defects on Al's site in AlP, at a charge of −1, as scatterers of heat", "Co on Al's site in AlP, at each charge, as a scatterer of heat", "Co on Al's site in different crystals, at a charge of −1, as a scatterer of heat"], "method": {"programs": "VASP 6.6.1 for the forces, phono3py 4.13 for three-phonon scattering and the Boltzmann equation, FourPhonon 1.3 for four-phonon scattering, and our own scripts for the sum over the three lowest branches, isotope scattering (by Tamura's formula), relaxations, force constants and T-matrix", "steps": ["The defect's spin and starting structure were taken from a separate search of ours in VASP, among several structures. By that search's energies in r²SCAN, set against HSE06's band edges, this is its stable charge for Fermi levels from 0.86 to 2.28 eV above the valence-band top, in a gap of 2.28 eV.", "It was relaxed in r²SCAN in supercells of 64 and 216 sites, and from r²SCAN's structure in HSE06 and in PBEsol in 64, each at that method's own lattice constants, in a uniform background charge, with its spin held. Since one k-point can distort a defect in the small supercell, r²SCAN relaxed it there with 4 symmetric ones, and the force that one alone then leaves was taken out of the other two methods' relaxations. Its distances and stretching constants are given for the large supercell in r²SCAN, and for the small one in the other two. ", "In each of those, force constants were calculated for the guest and its first neighbours, and for any far-moved or spin-bearing atoms and their neighbours, by moves of ±0.02 Å, with symmetry used for equivalent atoms. In r²SCAN's small supercell that was done for the nearest 17 atoms, out to about the second neighbours, and every method takes the outer ones' part from there. HSE06 and PBEsol take the change from the small supercell to the large one from r²SCAN. Further out, to about 11 Å, the change in the force constants comes from the defect's strain and the pure crystal's third-order constants.", "Each phonon's rate of scattering is the T-matrix's, which holds to all orders for one defect in an endless crystal (after Mingo and others, 2010). It's averaged over the defect's orientations, multiplied by the concentration, and added to the phonon's other rates. A rate that is given for a frequency is a weighted mean over the phonons within about 12% of it, each scaled to it as the fourth power (or within about 20% and as the square, for the pure crystal's). So near a sharp resonance it can be far from the rate at that very frequency. Mass and bonds interfere, so their separate parts don't add up to the whole. A resonance here is a frequency at which one scattering channel's phase shift rises through an odd multiple of π/2, where that channel scatters as strongly as it can. It may be sharp or very broad, and is counted only if the shift goes on by at least 0.1π before it falls back. The shifts are found with the crystal's spectrum smoothed over about 0.2% of its highest frequency, so a resonance that needs a sharper feature of that spectrum, such as a flat band's edge, isn't counted. In 200 tests on coarser grids of frequencies and wavevectors, 96% gave the same result within 3%. In the others the lowest resonance moved by up to 60%, or was found on only one grid.", "The pure crystal was relaxed in each method, at 0 K and with no thermal expansion. HSE06's was relaxed in r²SCAN with the hybrid's change in the forces and stress added, as found in a supercell of 64 atoms.", "Its harmonic force constants come from moving each atom by ±0.02 Å, in r²SCAN in a supercell of 216 atoms. HSE06's and PBEsol's are those, plus the method's own difference from r²SCAN in 64 atoms. Each supercell has one k-point, away from Γ, and a cutoff of 420 eV. The dipoles' long-range part has VASP's Born charges in PBEsol, and the electronic permittivity in r²SCAN from our DFT code. It's multiplied by 1.00 in HSE06 and 0.90 in PBEsol, as fitted to their distant force constants.", "Its third- and fourth-order constants were fitted to the forces in small, randomly shaken supercells, in r²SCAN and in PBEsol. HSE06 has no fit of its own. It takes r²SCAN's, with the third order multiplied by 1.00, the ratio of the two methods' cubic forces in one shaken supercell.", "The conductivity is the lattice's alone, with three-phonon, four-phonon and natural isotope scattering, and is a mean over directions unless one is named. Relaxation times were summed over a mesh of 29,791 wavevectors, except in the three lowest branches, which our own script summed over 6,000 distinct ones that crowd towards Γ. There the three- and four-phonon rates are interpolated, with the three-phonon ones near Γ calculated on meshes two and four times as fine. For longer waves than were calculated, both are taken to fall as the square of the frequency. What the full solution of the Boltzmann equation adds to the relaxation times' result was taken from a mesh of 9,261 wavevectors, and the tunnelling between branches was added."], "known_error": "This method missed our pass mark against measurements at 300 K. For 11 impurities that give few free carriers, r²SCAN's added thermal resistivity is typically off by a factor of 1.6, either way, where the mark was 1.5. The worst three are off by 2.5 to 3, and the conductivity itself typically by 22%. Of 21 pairs of their samples that differ clearly, 15 are in the right order. A twelfth impurity gave no result. It's much worse for dopants that give free carriers. For five in Si, 3C-SiC and GaN, the measured added resistivity is typically four times r²SCAN's, and can be far more, probably because the carriers' own scattering is left out. So these values aren't those of a crystal with that many free carriers. The change in the force constants is cut off beyond the nearest atoms, in every method alike. Against r²SCAN's own forces for a frozen sound wave, on ten dopants, that put the bonds' part of the scattering off by about 10% in the middle of the acoustic band, and by a typical factor of 1.5 (2.7 at worst) at the lowest frequencies tested, either way. Against published calculations of 12 defects, r²SCAN's added resistivity is within 40% for nine. For three shallow dopants it's about two to four times smaller than theirs, which we haven't explained."}, "results": {"r²SCAN": {"mean_conductivity_at_300_K_without_free_carriers_W_per_m_K": {"pure": 107, "1e17 per cm³": 107, "1e18 per cm³": 107, "1e19 per cm³": 99.9, "1e20 per cm³": 68.1, "1e21 per cm³": 28.7}, "defects_per_cm3_that_lower_it_by": {"a tenth": 1.5e+19, "half": 2.1e+20}, "with_1e20_defects_per_cm3": {"fall_at_300_K_percent": 37, "added_thermal_resistivity_at_300_K_m_K_per_kW": 5.4, "conductivity_at_300_K_with_part_of_the_scattering_W_per_m_K": {"the change of mass alone": 74.2, "the change of the bonds alone": 95.6}, "other_conductivities_W_per_m_K": {"at 200 K": {"pure": 195, "with_defects": 102}, "at 400 K": {"pure": 73.8, "with_defects": 52.0}, "at 600 K": {"pure": 44.3, "with_defects": 35.1}, "with boundaries that limit free paths to 20 nm, at 300 K": {"pure": 14.5, "with_defects": 11.9}, "with boundaries that limit free paths to 100 nm, at 300 K": {"pure": 37.5, "with_defects": 25.7}, "with boundaries that limit free paths to 1000 nm, at 300 K": {"pure": 76.3, "with_defects": 46.1}}, "below_which_half_of_the_heat_is_carried_by_relaxation_times_at_300_K": {"frequency_THz": {"pure": 3.4}, "free_path_nm": {"pure": 190}}, "mean_scattering_rates_of_phonons_at_300_K_per_ns": {"1 THz": {"by_the_defects": 0.07, "by_their_mass_alone": 0.051, "by_their_bonds_alone": 0.018, "in_the_pure_crystal": 2.7}, "1.5 THz": {"by_the_defects": 0.42, "by_their_mass_alone": 0.31, "by_their_bonds_alone": 0.099, "in_the_pure_crystal": 5.5}, "2 THz": {"by_the_defects": 1.8, "by_their_mass_alone": 1.4, "by_their_bonds_alone": 0.33, "in_the_pure_crystal": 6.9}, "3 THz": {"by_the_defects": 24, "by_their_mass_alone": 22, "by_their_bonds_alone": 1.8, "in_the_pure_crystal": 25}, "4 THz": {"by_the_defects": 60, "by_their_mass_alone": 53, "by_their_bonds_alone": 6.8, "in_the_pure_crystal": 40}, "6 THz": {"by_the_defects": 50, "by_their_mass_alone": 28, "by_their_bonds_alone": 15, "in_the_pure_crystal": 56}}}, "lowest_resonance": "none up to 7.2 THz, below which over 90% of the pure crystal's heat is carried", "the_guest's_neighbours": [{"to": "4 P", "distance_Å": 2.31, "stretching_constant_eV_per_Å2": 5.3}], "Al's_neighbours_in_the_pure_crystal": [{"to": "4 P", "distance_Å": 2.37, "stretching_constant_eV_per_Å2": 6.3}], "principal_stiffnesses_against_moving_that_atom_alone_eV_per_Å2": {"Co": [9.7, 9.7, 9.7], "Al in the pure crystal": [11.3, 11.3, 11.3]}}, "HSE06": {"mean_conductivity_at_300_K_without_free_carriers_W_per_m_K": {"pure": 107, "1e17 per cm³": 107, "1e18 per cm³": 106, "1e19 per cm³": 98.6, "1e20 per cm³": 66.0, "1e21 per cm³": 27.7}, "defects_per_cm3_that_lower_it_by": {"a tenth": 1.3e+19, "half": 1.9e+20}, "with_1e20_defects_per_cm3": {"fall_at_300_K_percent": 38, "added_thermal_resistivity_at_300_K_m_K_per_kW": 5.8, "conductivity_at_300_K_with_part_of_the_scattering_W_per_m_K": {"the change of mass alone": 74.2, "the change of the bonds alone": 93.2}, "other_conductivities_W_per_m_K": {"at 200 K": {"pure": 194, "with_defects": 98.0}, "at 400 K": {"pure": 73.2, "with_defects": 50.5}, "at 600 K": {"pure": 44.3, "with_defects": 34.4}, "with boundaries that limit free paths to 20 nm, at 300 K": {"pure": 14.3, "with_defects": 11.6}, "with boundaries that limit free paths to 100 nm, at 300 K": {"pure": 36.7, "with_defects": 24.7}, "with boundaries that limit free paths to 1000 nm, at 300 K": {"pure": 75.0, "with_defects": 44.3}}, "below_which_half_of_the_heat_is_carried_by_relaxation_times_at_300_K": {"frequency_THz": {"pure": 3.2}, "free_path_nm": {"pure": 220}}, "mean_scattering_rates_of_phonons_at_300_K_per_ns": {"1 THz": {"by_the_defects": 0.084, "by_their_mass_alone": 0.051, "by_their_bonds_alone": 0.029, "in_the_pure_crystal": 2.7}, "1.5 THz": {"by_the_defects": 0.52, "by_their_mass_alone": 0.32, "by_their_bonds_alone": 0.15, "in_the_pure_crystal": 5.5}, "2 THz": {"by_the_defects": 2.3, "by_their_mass_alone": 1.4, "by_their_bonds_alone": 0.51, "in_the_pure_crystal": 6.8}, "3 THz": {"by_the_defects": 45, "by_their_mass_alone": 25, "by_their_bonds_alone": 3.1, "in_the_pure_crystal": 24}, "4 THz": {"by_the_defects": 71, "by_their_mass_alone": 51, "by_their_bonds_alone": 9.8, "in_the_pure_crystal": 42}, "6 THz": {"by_the_defects": 48, "by_their_mass_alone": 28, "by_their_bonds_alone": 17, "in_the_pure_crystal": 55}}}, "lowest_resonance": "none up to 7.2 THz, below which over 90% of the pure crystal's heat is carried", "the_guest's_neighbours": [{"to": "4 P", "distance_Å": 2.35, "stretching_constant_eV_per_Å2": 5.3}], "Al's_neighbours_in_the_pure_crystal": [{"to": "4 P", "distance_Å": 2.37, "stretching_constant_eV_per_Å2": 6.5}], "principal_stiffnesses_against_moving_that_atom_alone_eV_per_Å2": {"Co": [9.5, 9.5, 9.5], "Al in the pure crystal": [11.4, 11.4, 11.4]}}, "PBEsol": {"mean_conductivity_at_300_K_without_free_carriers_W_per_m_K": {"pure": 84.3, "1e17 per cm³": 84.2, "1e18 per cm³": 83.9, "1e19 per cm³": 80.5, "1e20 per cm³": 61.0, "1e21 per cm³": 28.4}, "defects_per_cm3_that_lower_it_by": {"a tenth": 2.5e+19, "half": 3.5e+20}, "with_1e20_defects_per_cm3": {"fall_at_300_K_percent": 28, "added_thermal_resistivity_at_300_K_m_K_per_kW": 4.5, "conductivity_at_300_K_with_part_of_the_scattering_W_per_m_K": {"the change of mass alone": 62.2, "the change of the bonds alone": 76.5}, "other_conductivities_W_per_m_K": {"at 200 K": {"pure": 153, "with_defects": 94.2}, "at 400 K": {"pure": 57.6, "with_defects": 45.3}, "at 600 K": {"pure": 34.6, "with_defects": 29.7}, "with boundaries that limit free paths to 20 nm, at 300 K": {"pure": 12.0, "with_defects": 10.4}, "with boundaries that limit free paths to 100 nm, at 300 K": {"pure": 28.6, "with_defects": 22.0}, "with boundaries that limit free paths to 1000 nm, at 300 K": {"pure": 57.2, "with_defects": 40.5}}, "below_which_half_of_the_heat_is_carried_by_relaxation_times_at_300_K": {"frequency_THz": {"pure": 2.6}, "free_path_nm": {"pure": 310}}, "mean_scattering_rates_of_phonons_at_300_K_per_ns": {"1 THz": {"by_the_defects": 0.079, "by_their_mass_alone": 0.065, "by_their_bonds_alone": 0.017, "in_the_pure_crystal": 3.0}, "1.5 THz": {"by_the_defects": 0.49, "by_their_mass_alone": 0.42, "by_their_bonds_alone": 0.11, "in_the_pure_crystal": 6.0}, "2 THz": {"by_the_defects": 2.0, "by_their_mass_alone": 2.0, "by_their_bonds_alone": 0.42, "in_the_pure_crystal": 7.8}, "3 THz": {"by_the_defects": 22, "by_their_mass_alone": 41, "by_their_bonds_alone": 4.0, "in_the_pure_crystal": 37}, "4 THz": {"by_the_defects": 42, "by_their_mass_alone": 37, "by_their_bonds_alone": 19, "in_the_pure_crystal": 71}, "6 THz": {"by_the_defects": 43, "by_their_mass_alone": 21, "by_their_bonds_alone": 25, "in_the_pure_crystal": 87}}}, "lowest_resonance": "none up to 6.7 THz, below which over 90% of the pure crystal's heat is carried", "the_guest's_neighbours": [{"to": "4 P", "distance_Å": 2.25, "stretching_constant_eV_per_Å2": 5.9}], "Al's_neighbours_in_the_pure_crystal": [{"to": "4 P", "distance_Å": 2.37, "stretching_constant_eV_per_Å2": 6.3}], "principal_stiffnesses_against_moving_that_atom_alone_eV_per_Å2": {"Co": [10.7, 10.7, 10.7], "Al in the pure crystal": [10.8, 10.8, 10.8]}}}, "agreement": "At 300 K, 1e20 of these defects per cm³ lower the mean conductivity by 37% in r²SCAN, 38% in HSE06 and 28% in PBEsol. So the methods roughly agree on the added resistivity, whose largest value is 1.28 times the smallest. Beside that of the Al that it replaces, the guest's mean stiffness is 14% lower in r²SCAN, 17% lower in HSE06 and 1% lower in PBEsol. In every method the change of mass alone scatters more than that of the bonds. None of them has a resonance in the range that was searched.", "structure": {"host": {"cell_in_Å": {"r²SCAN": {"a": 5.473}, "HSE06": {"a": 5.47}, "PBEsol": {"a": 5.471}}, "sites_in_r²SCAN": [["Al", "4a", 0.0, 0.0, 0.0], ["P", "4c", 0.25, 0.25, 0.25]], "starting_structure": "a measured one from the Crystallography Open Database"}, "the_guest's_place_in_r²SCAN_as_fractions_of_the_cell": [0.0, 0.0, 0.0], "nearby_atoms_in_r²SCAN_in_Å_from_the_guest_with_x_along_a_and_y_in_the_plane_of_a_and_b": [["Co", 0.0, 0.0, 0.0], ["P", 1.33, 1.33, 1.34], ["P", -1.34, -1.34, 1.34], ["P", -1.34, 1.33, -1.33], ["P", 1.33, -1.34, -1.33], ["Al", 2.71, 2.71, 0.02], ["Al", -2.71, -2.71, 0.02], ["Al", -2.71, 0.02, -2.71], ["Al", -0.02, 2.71, -2.71], ["Al", 2.71, 0.02, 2.71], ["Al", -0.02, -2.71, 2.71], ["Al", 2.71, -2.71, -0.02], ["Al", 0.02, -2.71, -2.71], ["Al", 2.71, -0.02, -2.71], ["Al", -2.71, 2.71, -0.02], ["Al", -2.71, -0.02, 2.71], ["Al", 0.02, 2.71, 2.71]]}, "notes": {"on all the methods": ["These values are for this defect alone, spread at random, with no clusters or precipitates. The higher concentrations may be far more than the crystal can dissolve.", "A charged defect comes with free carriers or with other defects that balance its charge, and their own scattering is left out, as is any heat that carriers conduct. For a shallow dopant, the free carriers can scatter more than the dopant does.", "The charge's pull on the ions is included only within the supercell. In 16 tests in r²SCAN, carrying it on to 11 Å by Coulomb's law typically raised the added resistivity by about 10% (from −4 to +21%), so it's probably a little low here, unless other charges screen that pull. The rates at the lowest frequencies typically rose by half, and at most nearly threefold, while some others fell. In 56 more tests it moved the lowest resonance by over 10% in about a tenth, and at most by a factor of two.", "Scattering by the defect's spin, or by its hopping between equivalent distortions, is left out.", "Spin–orbit coupling is left out.", "In r²SCAN, the added resistivity at 1e20 per cm³ changes by 0.12% without the finest mesh of wavevectors, by relaxation times, and by 0.19% if the second neighbours' own force constants come from the strain alone.", "The pure crystal's own force constants and scattering rates were calculated once beforehand, in 86 core-hours, which the runs below leave out.", "VASP prints its BRMIX warning once in a charged cell's first, rough run, since that starts from neutral atoms' density. That one is harmless."]}, "run_times": ["r²SCAN relaxation in VASP, 2 runs (64 to 216 atoms): 625 to 2,471 s each on 32 vCPUs (AMD EPYC, Intel Xeon).", "r²SCAN relaxation in VASP (64 atoms): 141 s on 16 vCPUs (AMD EPYC).", "r²SCAN force constants in VASP (64 atoms): 1,646 s on 16 vCPUs (AMD EPYC).", "the change in the force constants, and the supercell's stability, 4 runs: 1 to 2 s each on 4 vCPUs (AMD EPYC, Intel Xeon).", "r²SCAN force constants in VASP, 2 runs (216 atoms): 2,417 to 4,173 s each on 32 vCPUs (AMD EPYC, Intel Xeon).", "the T-matrix, and the Boltzmann equation in phono3py, 3 runs: 297 to 455 s each on 16 vCPUs (AMD EPYC).", "the scattering's phase shifts, for any resonances, 3 runs: 85 to 106 s each on 16 vCPUs (Intel Xeon).", "HSE06 relaxation in VASP (64 atoms): 720 s on 16 vCPUs (AMD EPYC).", "HSE06 single point, with the orbitals' phases, in VASP (64 atoms): 323 s on 16 vCPUs (Intel Xeon).", "HSE06 force constants in VASP, 2 runs (64 atoms): 1,286 to 3,049 s each on 16 vCPUs (AMD EPYC, Intel Xeon).", "PBEsol relaxation in VASP (64 atoms): 134 s on 16 vCPUs (AMD EPYC).", "PBEsol force constants in VASP (64 atoms): 296 s on 16 vCPUs (AMD EPYC)."]}